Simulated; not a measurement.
{"formula": "Cd2As3At", "space_group": "C2/c", "property": "orbital make-up of the electronic states", "method": {"name": "r²SCAN+rVV10, with Löwdin's projections of the states", "program": "our DFT code", "known_error": "In our tests on 61 crystals, our DFT code and VASP agreed within 0.05 eV on a centre and 1 point on a share nine times in ten, but another choice of orbitals often changes a share by 10 to 60% of itself, and typically moves a centre by 0.1 eV, or by 0.3 for an early metal's d and 0.7 for a metal's p."}, "notes": ["Our DFT code projects the states on free atoms' orbitals, made orthogonal by Löwdin's method, and our own script averages over energy, so counts and shares are approximate.", "A shell's centre is the mean energy of the middle 80% of its filled states, over all its element's atoms, and its marks are the means around their 10% and 90% points. Its count includes its share of the bonds, so a formally empty shell has one too.", "In our tests against measurement (in arXiv:1505.05245 and arXiv:2007.11150), r²SCAN put the d states of Zn and Cd 1.6 to 3.2 eV too high.", "Energies are from the valence-band top, and states are counted down to −17 eV. A shell may have gaps between its marks, so its centre is a mean and needn't be a level. Weight in a distant band can pull a mark far out, and the centre too.", "The shares of the highest filled and the lowest empty state are means over any states that are degenerate with them. Those within 0.3 eV can differ, since a flatter band nearby can outweigh that state.", "The rest of the states lies in shells that aren't named, such as most elements' outer s, or in no orbital, as between the atoms. Most metals' empty p shells aren't projected on, so their neighbours' counts and shares take in part of that weight.", "These states are calculated without spin–orbit coupling, which would split At 6p.", "The remaining notes are on the crystal's structure and ground state.", "Nearly all the compounds of At from which the hull is built are copies of like elements' compounds, so a missing competing phase is likelier than usual.", "Spin–orbit coupling, left out unless a result names it, is strong in At. In our r²SCAN tests it raised four astatides' formation energies by 0.2 eV per At atom, lowered KAtF₄'s by as much, and narrowed the astatides' gaps by up to 0.9 eV."], "caution": "The crystal's structure or ground state is in some doubt; see the notes after the results.", "structure": {"cell": {"a": 8.525, "b": 9.71, "c": 7.974, "beta": 100.69}, "sites": [["Cd", "8f", 0.2472, 0.1427, 0.2919], ["As", "4e", 0, 0.7906, 0.25], ["As", "8f", 0.1232, 0.0478, 0.97], ["At", "4e", 0, 0.3764, 0.25]], "relaxed_in": "r²SCAN+rVV10", "starting_structure": "a guess, made by putting other elements into another crystal's structure, with its cell estimated from like compounds, by learned potentials and a fit to DFT's volumes"}, "values": {"filled_shells": {"Cd 4d": {"electrons_per_atom": 10.0, "centre_eV": -8.54, "lower_mark_eV": -8.9, "upper_mark_eV": -8.2}, "As 4s": {"electrons_per_atom": 1.7, "centre_eV": -10.66, "lower_mark_eV": -13.3, "upper_mark_eV": -5.2}, "As 4p": {"electrons_per_atom": 3.7, "centre_eV": -2.87, "lower_mark_eV": -7.5, "upper_mark_eV": -0.7}, "At 6p": {"electrons_per_atom": 5.6, "centre_eV": -2.31, "lower_mark_eV": -4.4, "upper_mark_eV": -0.9}}, "shares_within_0.3_eV_of_the_valence_band_top_percent": {"As 4p": 74, "At 6p": 14, "Cd 4d": 2, "As 4s": 1, "the rest": 10}, "shares_within_0.3_eV_of_the_conduction_band_bottom_percent": {"As 4p": 38, "As 4s": 17, "At 6p": 5, "Cd 4d": 1, "the rest": 39}, "shares_of_the_highest_filled_state_percent": {"As 4p": 84, "At 6p": 5, "Cd 4d": 2, "As 4s": 1, "the rest": 8}, "shares_of_the_lowest_empty_state_percent": {"As 4p": 40, "As 4s": 18, "At 6p": 3, "Cd 4d": 1, "the rest": 39}}, "ground_state": {"method": "r²SCAN+rVV10", "program": "our DFT code", "energy_above_hull_meV_per_atom": 0, "magnetic_order": "none"}, "notes_on_the_results": {"notes": ["The remaining notes are on the crystal's structure and ground state.", "At its size, the gap in r²SCAN+rVV10 is typically 20 to 40% too narrow, by our tests, and can be under half the real one."]}, "run_times": {"this_property": ["Our DFT code, r²SCAN+rVV10 single point with density of states (12 atoms, 4×4×4 k-mesh, 567-point k-mesh for the density of states): 1.8 min on 16 vCPUs (Intel Xeon)."]}}